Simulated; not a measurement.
{"formula": "Ag2Al2TeS3", "space_group": "C2", "property": "point defect", "of": {"defect": "Te on Al's site"}, "method": {"name": "HSE06 supercell at one k-point, with the atoms held where r²SCAN left them after a search in PBEsol, and corrected for its size", "program": "VASP 6.6.1, with our DFT code for the band gap and the permittivities, and pydefect 0.10.1 for the correction"}, "notes": ["Charges from +3 to −3 were calculated, in a supercell of 48 atoms whose images lie 10.7 Å apart. There, at one mean-value k-point, away from Γ, VASP relaxed 28 defect structures with PBEsol, and then, with r²SCAN, the best at each charge that the defect held. A relaxation stops, often at its first step in the second functional, once it is predicted to gain under 4 meV more in the first or 8 meV in the second, and that gain is counted. One that runs out of steps may have up to 50 meV left. The size correction (after Kumagai and Oba) uses a static permittivity of 8.0 to 8.7 by axis.", "Only the nearest neighbours are listed, so longer bonds may be left out.", "The remaining notes are on the crystal's structure and ground state.", "r²SCAN puts Cu's and Ag's filled d levels too high, so such a compound's gap is typically 0.6 to 1.1 eV too narrow, and can close."], "caution": "Some of these results are doubtful; see the notes after them.", "values": {"host_band_gap_eV": 2.6, "stable_charges": [1, 0, -1, -2], "transition_levels": [{"charges": "+1/0", "above_valence_band_eV": 1.08, "below_conduction_band_eV": 1.51}, {"charges": "0/-1", "above_valence_band_eV": 1.46, "below_conduction_band_eV": 1.14}, {"charges": "-1/-2", "above_valence_band_eV": 2.3, "below_conduction_band_eV": 0.29}]}, "structure": {"cell": {"a": 12.043, "b": 5.796, "c": 6.028, "beta": 117.45}, "sites": [["Ag", "4c", 0.1412, 0, 0.8708], ["Al", "4c", 0.1313, 0.544, 0.3967], ["Te", "2a", 0, 0.3008, 0], ["S", "2b", 0, 0.7446, 0.5], ["S", "4c", 0.2496, 0.2874, 0.6989]], "relaxed_in": "r²SCAN", "starting_structure": "a calculated one from the Open Quantum Materials Database"}, "ground_state": {"method": "r²SCAN", "program": "our DFT code", "energy_above_hull_meV_per_atom": 49, "magnetic_order": "none"}, "notes_on_the_results": {"notes": ["VASP then ran HSE06 on six of the defect's structures and on the perfect cell, with the atoms held. Those are the states that were stable in r²SCAN or might become so, and the hybrid hasn't tested any other charge. The valence-band top is the perfect cell's highest level, moved by r²SCAN's step from its k-point to the true top, and the gap of 2.6 eV is HSE06's by our DFT code. These values leave out spin–orbit coupling, which narrows the ground state's gap by 0.05 eV.", "As the Fermi level rises through the gap, the defect's charge goes from +1 to 0, then −1, then −2. (+1/0) lies 1.08 eV above the valence-band top and 1.51 eV below the conduction-band bottom. (0/−1) lies 1.46 eV above the valence-band top and 1.14 eV below the conduction-band bottom. (−1/−2) lies 2.30 eV above the valence-band top and 0.29 eV below the conduction-band bottom.", "Counting from the valence-band top, the study from r²SCAN's energies, in the same gap, has (+1/0) at 1.13 eV; (0/−1) at 1.53 eV; (−1/−2) at 2.26 eV.", "At a charge of +1, it has 3 S at 2.55 to 2.64 Å and 1 Te at 2.88 Å, where Al had 3 S at 2.27 Å and 1 Te at 2.59 Å, and lies 0.4 Å off the site. At a charge of 0, with one unpaired electron and 71% of the atoms' spin on two Te, it has 3 S at 2.53 to 2.66 Å and 1 Te at 3.24 Å, where Al had 3 S at 2.27 Å and 1 Te at 2.59 Å, and lies 0.7 Å off the site. At a charge of −1, it has 2 S at 2.52 to 2.76 Å, 1 Ag at 2.81 Å and 1 Te at 2.91 Å, where Al had 3 S at 2.27 Å and 1 Te at 2.59 Å (of which 1 S is now 3.38 Å away), and lies 1.2 Å off the site, and one S atom has moved 1.1 Å away from the defect's site. At a charge of −2, with one unpaired electron and 76% of the atoms' spin on two Te, it has 2 S at 2.48 to 2.92 Å, 1 Ag at 2.75 Å and 1 Te at 3.20 Å, where Al had 3 S at 2.27 Å and 1 Te at 2.59 Å (of which 1 S is now 3.45 Å away), and lies 1.4 Å off the site, and one S atom has moved 1.5 Å away from the defect's site.", "That near the conduction-band bottom, and at so high a charge, (−1/−2) may not lie in the gap at all, given the error of the correction for the cell's size.", "HSE06 often makes so wide a gap too narrow, by a few tenths of an eV or, in the widest, by over 2 eV, so levels may lie further from one edge or both than is given, and one just inside the true gap may be missed."], "on_the_method": {"known_error": "This sort of defect wasn't checked systematically, but donors' levels deeper than 0.1 eV were 0.3 eV from measured ones on average, and anion vacancies' 0.5 eV."}}, "run_times": {"this_property": ["Our DFT code, r²SCAN single point (8 atoms, 60 k-points): 9 s on 4 vCPUs (AMD EPYC).", "Our DFT code, HSE06 single point with band energies (8 atoms, 60 k-points, bands at 3 k-points): 64 s on 16 vCPUs (AMD EPYC).", "Our DFT code, r²SCAN single point with band energies (8 atoms, 5×5×5 k-mesh, bands at 4 k-points): 18 s on 4 vCPUs (AMD EPYC).", "Our DFT code, r²SCAN DFPT Γ-point phonons, permittivity and Born charges with their ground state (8 atoms, 96 k-points, further k-points of its own for the field's response): 30 s on 16 vCPUs (AMD EPYC).", "pydefect, finite-size charge corrections, 36 runs: 2 to 4 s each on 4 vCPUs (AMD EPYC), summing to 80 s.", "Its runs, timed or not, include those on the perfect crystal, and the semilocal search for the defect's structures."]}}